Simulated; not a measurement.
{"material": "amorphous La₀.₆Zr₀.₄O₁.₄₆N₀.₁₆ on GaN", "family": "amorphous insulators on GaN and silicon carbide", "design": {"channel": "GaN", "host": "La", "guest": "Zr", "share": 0.4, "nitrogen": 0.1}, "what": "one periodic stack of amorphous La₀.₆Zr₀.₄O₁.₄₆N₀.₁₆ and GaN(0001), with two interfaces", "formula": "Ga120La23Zr15H18N127O63", "method": "Quenched from the melt with the learned potential PET-MAD, and partly relaxed in r²SCAN with the channel's inner planes held. The barriers use this stack's line-up, HSE06 edges for the channel, and dielectric-dependent PBE0 edges for the vibrating glass. The channel is two mirrored halves, whose backs are capped with hydrogen and face each other across a gap.", "check_against_measurements": {"summary": "Barriers for holes were compared with 18 photoemission values from three groups, mostly of simple oxides on GaN. A change of insulator within one group's values was 0.63 eV off, against 1.03 eV for predicting no change, but among the metal oxides alone it was hardly better than predicting no change. Barriers for electrons failed the same check (1.6 eV off, no better than no change), and oxynitrides, the interface's own dipole and the other properties are unchecked.", "properties": {"barrier for holes": {"bar": "missed, with an error in a change of 0.63 eV, where 0.5 was allowed and predicting no change gives 1.03", "least_change_taken_as_resolved": "0.65 eV"}}, "failed": {"barrier for electrons": "an error in a change of 1.63 eV, against a bar of 0.50 and 1.60 for predicting no change"}}, "known_limit": "Against 12 measured cases on GaN and SiC, ten of this method's conduction edges were within about 0.8 eV, as often high as low. MgO's was about 3 eV too low, and that of an oxide of Al and Ti 1.5 eV too high. So a change in the barrier for electrons between insulators was no better than predicting none.", "caveats": ["By our own rule, a cell is partly crystallised if its cations' strongest Bragg peak is over half a perfect crystal's. Glassy ones have 0.15 to 0.4 of it, and some lie between.", "The hybrid's gaps of these glasses can miss those of real films by about 2 eV either way. Silica's is 9.9 eV against a measured 8.9 (Afanas'ev and Stesmans, 2000), and MgO's barriers on GaN are 2.3 eV for holes and 0.1 for electrons, against a measured 1.2 and 2.8 (Supardan and colleagues, 2019)."], "against_photoemission": "This very pair wasn't compared. In the check's La₂O₃ on GaN, the barrier for holes is 0.97 eV below one group's measured value. Nitrogen moves the valence edge, and this design may miss by another amount.", "quench_ps": 13.8, "partly_crystallised": false, "strongest_bragg_peak_of_the_cations": 0.31, "barriers_ev": {"electrons": 1.242, "holes": 0.22}, "r2scan_gap_at_one_k_point_ev": 1.842, "largest_force_left_ev_angstrom": 0.118, "structure_from_learned_potential": {"lattice_angstrom": [[9.567, 5.524, 0.0], [-9.567, 5.524, 0.0], [0.0, 0.0, 46.478]], "sites_fractional": [["Ga", 0.0026, 0.497, 0.6015], ["Ga", 0.1651, 0.8234, 0.6042], ["Ga", 0.0082, 0.0001, 0.6025], ["Ga", 0.169, 0.3334, 0.6045], ["Ga", 0.3447, 0.6687, 0.6045], ["Ga", 0.335, 0.1616, 0.6082], ["Ga", 0.499, 0.496, 0.5941], ["Ga", 0.6694, 0.8386, 0.6029], ["Ga", 0.4995, 0.0035, 0.6044], ["Ga", 0.6765, 0.3379, 0.6064], ["Ga", 0.8312, 0.6649, 0.602], ["Ga", 0.8375, 0.1649, 0.6049], ["N", 0.1745, 0.6623, 0.5896], ["N", 0.3313, 0.9976, 0.5906], ["N", 0.1749, 0.169, 0.591], ["N", 0.3333, 0.4987, 0.5887], ["N", 0.5044, 0.8394, 0.5898], ["N", 0.5032, 0.3291, 0.5914], ["N", 0.6641, 0.669, 0.5889], ["N", 0.8389, 0.9999, 0.59], ["N", 0.67, 0.1676, 0.5914], ["N", 0.8358, 0.5009, 0.5892], ["N", 0.0007, 0.8303, 0.5897], ["N", 0.0019, 0.3278, 0.5894], ["Ga", 0.1679, 0.6665, 0.5478], ["Ga", 0.3329, 0.9997, 0.5485], ["Ga", 0.1687, 0.1676, 0.5485], ["Ga", 0.3305, 0.5, 0.5466], ["Ga", 0.5001, 0.8344, 0.5478], ["Ga", 0.5001, 0.329, 0.5476], ["Ga", 0.6684, 0.6693, 0.5463], ["Ga", 0.8345, 0.0009, 0.5478], ["Ga", 0.6673, 0.1664, 0.5487], ["Ga", 0.8333, 0.4994, 0.5475], ["Ga", 0.0009, 0.8333, 0.5476], ["Ga", 0.9999, 0.3319, 0.5477], ["N", 0.0, 0.5, 0.534], ["N", 0.1667, 0.8333, 0.534], ["N", 0.0, 0.0, 0.534], ["N", 0.1667, 0.3333, 0.534], ["N", 0.3333, 0.6667, 0.534], ["N", 0.3333, 0.1667, 0.534], ["N", 0.5, 0.5, 0.534], ["N", 0.6667, 0.8333, 0.534], ["N", 0.5, 0.0, 0.534], ["N", 0.6667, 0.3333, 0.534], ["N", 0.8333, 0.6667, 0.534], ["N", 0.8333, 0.1667, 0.534], ["Ga", 0.0, 0.5, 0.4919], ["Ga", 0.1667, 0.8333, 0.4919], ["Ga", 0.0, 0.0, 0.4919], ["Ga", 0.1667, 0.3333, 0.4919], ["Ga", 0.3333, 0.6667, 0.4919], ["Ga", 0.3333, 0.1667, 0.4919], ["Ga", 0.5, 0.5, 0.4919], ["Ga", 0.6667, 0.8333, 0.4919], ["Ga", 0.5, 0.0, 0.4919], ["Ga", 0.6667, 0.3333, 0.4919], ["Ga", 0.8333, 0.6667, 0.4919], ["Ga", 0.8333, 0.1667, 0.4919], ["N", 0.1667, 0.6667, 0.4781], ["N", 0.3333, 1.0, 0.4781], ["N", 0.1667, 0.1667, 0.4781], ["N", 0.3333, 0.5, 0.4781], ["N", 0.5, 0.8333, 0.4781], ["N", 0.5, 0.3333, 0.4781], ["N", 0.6667, 0.6667, 0.4781], ["N", 0.8333, 1.0, 0.4781], ["N", 0.6667, 0.1667, 0.4781], ["N", 0.8333, 0.5, 0.4781], ["N", 0.0, 0.8333, 0.4781], ["N", 1.0, 0.3333, 0.4781], ["Ga", 0.1667, 0.6667, 0.436], ["Ga", 0.3333, 1.0, 0.436], ["Ga", 0.1667, 0.1667, 0.436], ["Ga", 0.3333, 0.5, 0.436], ["Ga", 0.5, 0.8333, 0.436], ["Ga", 0.5, 0.3333, 0.436], ["Ga", 0.6667, 0.6667, 0.436], ["Ga", 0.8333, 1.0, 0.436], ["Ga", 0.6667, 0.1667, 0.436], ["Ga", 0.8333, 0.5, 0.436], ["Ga", 0.0, 0.8333, 0.436], ["Ga", 1.0, 0.3333, 0.436], ["N", 0.0, 0.5, 0.4223], ["N", 0.1667, 0.8333, 0.4223], ["N", 0.0, 0.0, 0.4223], ["N", 0.1667, 0.3333, 0.4223], ["N", 0.3333, 0.6667, 0.4223], ["N", 0.3333, 0.1667, 0.4223], ["N", 0.5, 0.5, 0.4223], ["N", 0.6667, 0.8333, 0.4223], ["N", 0.5, 0.0, 0.4223], ["N", 0.6667, 0.3333, 0.4223], ["N", 0.8333, 0.6667, 0.4223], ["N", 0.8333, 0.1667, 0.4223], ["Ga", 0.0, 0.5, 0.3802], ["Ga", 0.1667, 0.8333, 0.3802], ["Ga", 0.0, 0.0, 0.3802], ["Ga", 0.1667, 0.3333, 0.3802], ["Ga", 0.3333, 0.6667, 0.3802], ["Ga", 0.3333, 0.1667, 0.3802], ["Ga", 0.5, 0.5, 0.3802], ["Ga", 0.6667, 0.8333, 0.3802], ["Ga", 0.5, 0.0, 0.3802], ["Ga", 0.6667, 0.3333, 0.3802], ["Ga", 0.8333, 0.6667, 0.3802], ["Ga", 0.8333, 0.1667, 0.3802], ["N", 0.1667, 0.6667, 0.3664], ["N", 0.3333, 1.0, 0.3664], ["N", 0.1667, 0.1667, 0.3664], ["N", 0.3333, 0.5, 0.3664], ["N", 0.5, 0.8333, 0.3664], ["N", 0.5, 0.3333, 0.3664], ["N", 0.6667, 0.6667, 0.3664], ["N", 0.8333, 1.0, 0.3664], ["N", 0.6667, 0.1667, 0.3664], ["N", 0.8333, 0.5, 0.3664], ["N", 0.0, 0.8333, 0.3664], ["N", 1.0, 0.3333, 0.3664], ["H", 0.3333, 1.0, 0.3444], ["H", 0.1667, 0.1667, 0.3444], ["H", 0.3333, 0.5, 0.3444], ["H", 0.5, 0.8333, 0.3444], ["H", 0.6667, 0.6667, 0.3444], ["H", 0.6667, 0.1667, 0.3444], ["H", 0.8333, 0.5, 0.3444], ["H", 0.0, 0.8333, 0.3444], ["H", 1.0, 0.3333, 0.3444], ["Ga", 0.0031, 0.4989, 0.0008], ["Ga", 0.1627, 0.8279, 0.0004], ["Ga", 0.013, 0.0088, 0.0013], ["Ga", 0.1671, 0.3353, 0.0016], ["Ga", 0.3322, 0.6648, 0.001], ["Ga", 0.3376, 0.1629, 0.0018], ["Ga", 0.4954, 0.4959, 0.0003], ["Ga", 0.6653, 0.8341, 0.9991], ["Ga", 0.4986, 0.9991, 0.9993], ["Ga", 0.6748, 0.3454, 0.9987], ["Ga", 0.8317, 0.6756, 0.001], ["Ga", 0.8367, 0.1689, 0.9967], ["N", 0.1669, 0.6651, 0.0144], ["N", 0.3318, 0.9938, 0.0142], ["N", 0.1768, 0.1742, 0.0154], ["N", 0.3341, 0.5006, 0.0145], ["N", 0.5011, 0.8351, 0.0135], ["N", 0.5039, 0.3342, 0.0135], ["N", 0.6612, 0.666, 0.0136], ["N", 0.8359, 0.0012, 0.0117], ["N", 0.6683, 0.1696, 0.011], ["N", 0.84, 0.5101, 0.0135], ["N", 0.0012, 0.8363, 0.0143], ["N", 0.9973, 0.3303, 0.0141], ["Ga", 0.1666, 0.6664, 0.0562], ["Ga", 0.3333, 0.9988, 0.0561], ["Ga", 0.1682, 0.1679, 0.0567], ["Ga", 0.3336, 0.5001, 0.0563], ["Ga", 0.5004, 0.8338, 0.0557], ["Ga", 0.5009, 0.3337, 0.0558], ["Ga", 0.6657, 0.6667, 0.0559], ["Ga", 0.8335, 0.0006, 0.055], ["Ga", 0.6673, 0.1673, 0.0546], ["Ga", 0.8343, 0.5013, 0.0558], ["Ga", 0.0004, 0.8337, 0.0562], ["Ga", 0.9991, 0.3324, 0.056], ["N", 0.0, 0.5, 0.0697], ["N", 0.1667, 0.8333, 0.0697], ["N", 0.0, 0.0, 0.0697], ["N", 0.1667, 0.3333, 0.0697], ["N", 0.3333, 0.6667, 0.0697], ["N", 0.3333, 0.1667, 0.0697], ["N", 0.5, 0.5, 0.0697], ["N", 0.6667, 0.8333, 0.0697], ["N", 0.5, 0.0, 0.0697], ["N", 0.6667, 0.3333, 0.0697], ["N", 0.8333, 0.6667, 0.0697], ["N", 0.8333, 0.1667, 0.0697], ["Ga", 0.0, 0.5, 0.1118], ["Ga", 0.1667, 0.8333, 0.1118], ["Ga", 0.0, 0.0, 0.1118], ["Ga", 0.1667, 0.3333, 0.1118], ["Ga", 0.3333, 0.6667, 0.1118], ["Ga", 0.3333, 0.1667, 0.1118], ["Ga", 0.5, 0.5, 0.1118], ["Ga", 0.6667, 0.8333, 0.1118], ["Ga", 0.5, 0.0, 0.1118], ["Ga", 0.6667, 0.3333, 0.1118], ["Ga", 0.8333, 0.6667, 0.1118], ["Ga", 0.8333, 0.1667, 0.1118], ["N", 0.1667, 0.6667, 0.1255], ["N", 0.3333, 1.0, 0.1255], ["N", 0.1667, 0.1667, 0.1255], ["N", 0.3333, 0.5, 0.1255], ["N", 0.5, 0.8333, 0.1255], ["N", 0.5, 0.3333, 0.1255], ["N", 0.6667, 0.6667, 0.1255], ["N", 0.8333, 1.0, 0.1255], ["N", 0.6667, 0.1667, 0.1255], ["N", 0.8333, 0.5, 0.1255], ["N", 0.0, 0.8333, 0.1255], ["N", 1.0, 0.3333, 0.1255], ["Ga", 0.1667, 0.6667, 0.1676], ["Ga", 0.3333, 1.0, 0.1676], ["Ga", 0.1667, 0.1667, 0.1676], ["Ga", 0.3333, 0.5, 0.1676], ["Ga", 0.5, 0.8333, 0.1676], ["Ga", 0.5, 0.3333, 0.1676], ["Ga", 0.6667, 0.6667, 0.1676], ["Ga", 0.8333, 1.0, 0.1676], ["Ga", 0.6667, 0.1667, 0.1676], ["Ga", 0.8333, 0.5, 0.1676], ["Ga", 0.0, 0.8333, 0.1676], ["Ga", 1.0, 0.3333, 0.1676], ["N", 0.0, 0.5, 0.1814], ["N", 0.1667, 0.8333, 0.1814], ["N", 0.0, 0.0, 0.1814], ["N", 0.1667, 0.3333, 0.1814], ["N", 0.3333, 0.6667, 0.1814], ["N", 0.3333, 0.1667, 0.1814], ["N", 0.5, 0.5, 0.1814], ["N", 0.6667, 0.8333, 0.1814], ["N", 0.5, 0.0, 0.1814], ["N", 0.6667, 0.3333, 0.1814], ["N", 0.8333, 0.6667, 0.1814], ["N", 0.8333, 0.1667, 0.1814], ["Ga", 0.0, 0.5, 0.2235], ["Ga", 0.1667, 0.8333, 0.2235], ["Ga", 0.0, 0.0, 0.2235], ["Ga", 0.1667, 0.3333, 0.2235], ["Ga", 0.3333, 0.6667, 0.2235], ["Ga", 0.3333, 0.1667, 0.2235], ["Ga", 0.5, 0.5, 0.2235], ["Ga", 0.6667, 0.8333, 0.2235], ["Ga", 0.5, 0.0, 0.2235], ["Ga", 0.6667, 0.3333, 0.2235], ["Ga", 0.8333, 0.6667, 0.2235], ["Ga", 0.8333, 0.1667, 0.2235], ["N", 0.1667, 0.6667, 0.2373], ["N", 0.3333, 1.0, 0.2373], ["N", 0.1667, 0.1667, 0.2373], ["N", 0.3333, 0.5, 0.2373], ["N", 0.5, 0.8333, 0.2373], ["N", 0.5, 0.3333, 0.2373], ["N", 0.6667, 0.6667, 0.2373], ["N", 0.8333, 1.0, 0.2373], ["N", 0.6667, 0.1667, 0.2373], ["N", 0.8333, 0.5, 0.2373], ["N", 0.0, 0.8333, 0.2373], ["N", 1.0, 0.3333, 0.2373], ["H", 0.3333, 1.0, 0.2592], ["H", 0.1667, 0.1667, 0.2592], ["H", 0.3333, 0.5, 0.2592], ["H", 0.5, 0.8333, 0.2592], ["H", 0.6667, 0.6667, 0.2592], ["H", 0.6667, 0.1667, 0.2592], ["H", 0.8333, 0.5, 0.2592], ["H", 0.0, 0.8333, 0.2592], ["H", 1.0, 0.3333, 0.2592], ["O", 0.3309, 0.8041, 0.6922], ["Zr", 0.6608, 0.3071, 0.8076], ["Zr", 0.4556, 0.8027, 0.936], ["Zr", 0.8078, 0.2384, 0.8592], ["La", 0.1799, 0.5506, 0.6702], ["La", 0.8993, 0.9933, 0.9337], ["O", 0.7098, 0.3884, 0.9602], ["La", 0.1872, 0.9436, 0.7431], ["O", 0.8673, 0.3343, 0.9044], ["O", 0.1756, 0.4837, 0.9024], ["O", 0.0846, 0.9424, 0.7883], ["La", 0.2203, 0.2373, 0.6785], ["Zr", 0.6329, 0.6361, 0.9367], ["O", 0.7459, 0.1826, 0.8147], ["O", 0.0155, 0.3995, 0.7628], ["O", 0.8455, 0.1525, 0.6456], ["O", 0.7078, 0.5466, 0.9109], ["O", 0.0652, 0.2063, 0.9112], ["O", 0.482, 0.9966, 0.6457], ["O", 0.0108, 0.4883, 0.9608], ["La", 0.7372, 0.814, 0.7403], ["N", 0.3398, 0.8538, 0.9064], ["O", 0.2849, 0.5206, 0.838], ["O", 0.5492, 0.7467, 0.6996], ["O", 0.1083, 0.7053, 0.8259], ["N", 0.6787, 0.1998, 0.6995], ["O", 0.5625, 0.9255, 0.7472], ["O", 0.1354, 0.987, 0.9125], ["O", 0.1354, 0.2065, 0.818], ["O", 0.682, 0.8589, 0.6441], ["La", 0.3676, 0.6712, 0.736], ["N", 0.1443, 0.7868, 0.6438], ["O", 0.4005, 0.0861, 0.7095], ["La", 0.2137, 0.6615, 0.8706], ["O", 0.3559, 0.1435, 0.9622], ["O", 0.9904, 0.4676, 0.6402], ["La", 0.2894, 0.1221, 0.8101], ["O", 0.8819, 0.0988, 0.8562], ["O", 0.8171, 0.7089, 0.9607], ["O", 0.0114, 0.6958, 0.8865], ["O", 0.6498, 0.827, 0.9582], ["O", 0.2444, 0.4426, 0.7088], ["O", 0.6373, 0.078, 0.8827], ["La", 0.5925, 0.6117, 0.6669], ["Zr", 0.2827, 0.9651, 0.9346], ["Zr", 0.5601, 0.0994, 0.7355], ["O", 0.1675, 0.3458, 0.9619], ["O", 0.9821, 0.1348, 0.6958], ["Zr", 0.2755, 0.9428, 0.6686], ["O", 0.8297, 0.507, 0.8031], ["O", 0.1961, 0.3597, 0.6439], ["O", 0.0024, 0.3967, 0.8486], ["O", 0.4334, 0.1385, 0.9065], ["O", 0.3335, 0.6632, 0.9616], ["O", 0.2448, 0.197, 0.7454], ["La", 0.4854, 0.5851, 0.8095], ["O", 0.5161, 0.5901, 0.7541], ["O", 0.6532, 0.8451, 0.8126], ["Zr", 0.0328, 0.3592, 0.9319], ["O", 0.6519, 0.2837, 0.76], ["Zr", 0.5022, 0.8451, 0.6669], ["La", 0.929, 0.61, 0.9361], ["N", 0.6911, 0.3411, 0.6469], ["La", 0.6599, 0.8514, 0.8657], ["La", 0.4726, 0.3648, 0.7465], ["Zr", 0.8702, 0.9885, 0.6666], ["La", 0.7684, 0.5732, 0.8623], ["La", 0.4957, 0.9241, 0.8013], ["O", 0.118, 0.9082, 0.6954], ["O", 0.8541, 0.8486, 0.8921], ["La", 0.9082, 0.0165, 0.8093], ["O", 0.0886, 0.6969, 0.7655], ["N", 0.3998, 0.6731, 0.6439], ["La", 0.055, 0.2398, 0.7414], ["O", 0.6988, 0.345, 0.8516], ["O", 0.542, 0.7161, 0.9091], ["O", 0.5043, 0.3906, 0.693], ["O", 0.4326, 0.8516, 0.8503], ["O", 0.4837, 0.4841, 0.9592], ["N", 0.3436, 0.1484, 0.6495], ["O", 0.3537, 0.6812, 0.7854], ["Zr", 0.0432, 0.8818, 0.875], ["O", 0.4855, 0.983, 0.958], ["Zr", 0.9773, 0.7326, 0.7981], ["La", 0.9483, 0.6899, 0.6735], ["Zr", 0.5331, 0.2377, 0.6754], ["La", 0.1175, 0.5261, 0.8039], ["Zr", 0.8382, 0.3169, 0.6693], ["O", 0.78, 0.649, 0.6401], ["La", 0.1391, 0.3072, 0.8625], ["O", 0.8483, 0.1754, 0.9558], ["O", 0.3946, 0.0358, 0.7691], ["O", 0.9208, 0.8131, 0.8357], ["Zr", 0.4336, 0.0237, 0.8711], ["O", 0.6046, 0.6249, 0.8514], ["O", 0.8426, 0.7001, 0.7608], ["La", 0.6544, 0.2097, 0.931], ["O", 0.4826, 0.1119, 0.8287], ["O", 0.0648, 0.048, 0.9636], ["N", 0.953, 0.4915, 0.6969], ["O", 0.8115, 0.8064, 0.6907], ["La", 0.8855, 0.4912, 0.7448], ["O", 0.888, 0.0283, 0.7601], ["O", 0.2346, 0.0055, 0.8564], ["La", 0.2804, 0.2633, 0.9357], ["O", 0.145, 0.809, 0.9605], ["O", 0.4959, 0.355, 0.7985], ["O", 0.0203, 0.008, 0.643]]}, "structure_after_r2scan": {"lattice_angstrom": [[9.567, 5.524, 0.0], [-9.567, 5.524, 0.0], [0.0, 0.0, 46.478]], "sites_fractional": [["Ga", 1.0, 0.4957, 0.6019], ["Ga", 0.1618, 0.8218, 0.6045], ["Ga", 0.0048, 0.9989, 0.6028], ["Ga", 0.1668, 0.3323, 0.605], ["Ga", 0.3421, 0.6675, 0.6048], ["Ga", 0.3316, 0.1607, 0.6084], ["Ga", 0.4974, 0.4961, 0.5943], ["Ga", 0.6667, 0.8384, 0.6032], ["Ga", 0.4971, 0.003, 0.6046], ["Ga", 0.674, 0.337, 0.6067], ["Ga", 0.8275, 0.664, 0.6023], ["Ga", 0.8348, 0.1646, 0.6051], ["N", 0.1716, 0.6609, 0.5897], ["N", 0.3288, 0.9965, 0.5907], ["N", 0.1716, 0.1677, 0.591], ["N", 0.331, 0.4975, 0.5887], ["N", 0.502, 0.839, 0.5898], ["N", 0.501, 0.3289, 0.5913], ["N", 0.6618, 0.6693, 0.5886], ["N", 0.8364, 0.9995, 0.59], ["N", 0.6677, 0.1669, 0.5912], ["N", 0.8337, 0.5006, 0.5893], ["N", 0.9978, 0.8294, 0.5897], ["N", 0.0001, 0.3269, 0.5895], ["Ga", 0.1676, 0.6664, 0.5481], ["Ga", 0.3326, 0.9995, 0.5488], ["Ga", 0.1683, 0.1675, 0.5488], ["Ga", 0.3301, 0.4998, 0.5469], ["Ga", 0.5, 0.8346, 0.5481], ["Ga", 0.5, 0.329, 0.5479], ["Ga", 0.6681, 0.6694, 0.5465], ["Ga", 0.8343, 0.0009, 0.5481], ["Ga", 0.6671, 0.1663, 0.5489], ["Ga", 0.8332, 0.4995, 0.5478], ["Ga", 0.0006, 0.8333, 0.5479], ["Ga", 0.9999, 0.3318, 0.548], ["N", 0.0, 0.5, 0.534], ["N", 0.1667, 0.8333, 0.534], ["N", 0.0, 0.0, 0.534], ["N", 0.1667, 0.3333, 0.534], ["N", 0.3333, 0.6667, 0.534], ["N", 0.3333, 0.1667, 0.534], ["N", 0.5, 0.5, 0.534], ["N", 0.6667, 0.8333, 0.534], ["N", 0.5, 0.0, 0.534], ["N", 0.6667, 0.3333, 0.534], ["N", 0.8333, 0.6667, 0.534], ["N", 0.8333, 0.1667, 0.534], ["Ga", 0.0, 0.5, 0.4919], ["Ga", 0.1667, 0.8333, 0.4919], ["Ga", 0.0, 0.0, 0.4919], ["Ga", 0.1667, 0.3333, 0.4919], ["Ga", 0.3333, 0.6667, 0.4919], ["Ga", 0.3333, 0.1667, 0.4919], ["Ga", 0.5, 0.5, 0.4919], ["Ga", 0.6667, 0.8333, 0.4919], ["Ga", 0.5, 0.0, 0.4919], ["Ga", 0.6667, 0.3333, 0.4919], ["Ga", 0.8333, 0.6667, 0.4919], ["Ga", 0.8333, 0.1667, 0.4919], ["N", 0.1667, 0.6667, 0.4781], ["N", 0.3333, 1.0, 0.4781], ["N", 0.1667, 0.1667, 0.4781], ["N", 0.3333, 0.5, 0.4781], ["N", 0.5, 0.8333, 0.4781], ["N", 0.5, 0.3333, 0.4781], ["N", 0.6667, 0.6667, 0.4781], ["N", 0.8333, 1.0, 0.4781], ["N", 0.6667, 0.1667, 0.4781], ["N", 0.8333, 0.5, 0.4781], ["N", 0.0, 0.8333, 0.4781], ["N", 1.0, 0.3333, 0.4781], ["Ga", 0.1667, 0.6667, 0.436], ["Ga", 0.3333, 1.0, 0.436], ["Ga", 0.1667, 0.1667, 0.436], ["Ga", 0.3333, 0.5, 0.436], ["Ga", 0.5, 0.8333, 0.436], ["Ga", 0.5, 0.3333, 0.436], ["Ga", 0.6667, 0.6667, 0.436], ["Ga", 0.8333, 1.0, 0.436], ["Ga", 0.6667, 0.1667, 0.436], ["Ga", 0.8333, 0.5, 0.436], ["Ga", 0.0, 0.8333, 0.436], ["Ga", 1.0, 0.3333, 0.436], ["N", 0.0, 0.5, 0.4223], ["N", 0.1667, 0.8333, 0.4223], ["N", 0.0, 0.0, 0.4223], ["N", 0.1667, 0.3333, 0.4223], ["N", 0.3333, 0.6667, 0.4223], ["N", 0.3333, 0.1667, 0.4223], ["N", 0.5, 0.5, 0.4223], ["N", 0.6667, 0.8333, 0.4223], ["N", 0.5, 0.0, 0.4223], ["N", 0.6667, 0.3333, 0.4223], ["N", 0.8333, 0.6667, 0.4223], ["N", 0.8333, 0.1667, 0.4223], ["Ga", 0.0, 0.5, 0.3802], ["Ga", 0.1667, 0.8333, 0.3802], ["Ga", 0.0, 0.0, 0.3802], ["Ga", 0.1667, 0.3333, 0.3802], ["Ga", 0.3333, 0.6667, 0.3802], ["Ga", 0.3333, 0.1667, 0.3802], ["Ga", 0.5, 0.5, 0.3802], ["Ga", 0.6667, 0.8333, 0.3802], ["Ga", 0.5, 0.0, 0.3802], ["Ga", 0.6667, 0.3333, 0.3802], ["Ga", 0.8333, 0.6667, 0.3802], ["Ga", 0.8333, 0.1667, 0.3802], ["N", 0.1667, 0.6667, 0.3664], ["N", 0.3333, 1.0, 0.3664], ["N", 0.1667, 0.1667, 0.3664], ["N", 0.3333, 0.5, 0.3664], ["N", 0.5, 0.8333, 0.3664], ["N", 0.5, 0.3333, 0.3664], ["N", 0.6667, 0.6667, 0.3664], ["N", 0.8333, 1.0, 0.3664], ["N", 0.6667, 0.1667, 0.3664], ["N", 0.8333, 0.5, 0.3664], ["N", 0.0, 0.8333, 0.3664], ["N", 1.0, 0.3333, 0.3664], ["H", 0.3333, 1.0, 0.3444], ["H", 0.1667, 0.1667, 0.3444], ["H", 0.3333, 0.5, 0.3444], ["H", 0.5, 0.8333, 0.3444], ["H", 0.6667, 0.6667, 0.3444], ["H", 0.6667, 0.1667, 0.3444], ["H", 0.8333, 0.5, 0.3444], ["H", 0.0, 0.8333, 0.3444], ["H", 1.0, 0.3333, 0.3444], ["Ga", 0.0019, 0.4994, 0.0004], ["Ga", 0.161, 0.8279, 0.0005], ["Ga", 0.0114, 0.0088, 0.0013], ["Ga", 0.1658, 0.3357, 0.0012], ["Ga", 0.3309, 0.6652, 0.001], ["Ga", 0.3361, 0.1634, 0.0015], ["Ga", 0.4941, 0.4961, 0.0001], ["Ga", 0.664, 0.8345, 0.9991], ["Ga", 0.4972, 0.9992, 0.9993], ["Ga", 0.6732, 0.3452, 0.9987], ["Ga", 0.8306, 0.6761, 0.0007], ["Ga", 0.8349, 0.1686, 0.9966], ["N", 0.1657, 0.6652, 0.0145], ["N", 0.3305, 0.9942, 0.0142], ["N", 0.1757, 0.1748, 0.0153], ["N", 0.3329, 0.5009, 0.0145], ["N", 0.4998, 0.8354, 0.0136], ["N", 0.5025, 0.3345, 0.0137], ["N", 0.6602, 0.6663, 0.0136], ["N", 0.8347, 0.0015, 0.012], ["N", 0.6671, 0.1698, 0.0113], ["N", 0.8389, 0.5106, 0.0135], ["N", 0.9997, 0.8365, 0.0145], ["N", 0.9962, 0.3308, 0.014], ["Ga", 0.1664, 0.6664, 0.056], ["Ga", 0.3331, 0.9988, 0.056], ["Ga", 0.1683, 0.1682, 0.0565], ["Ga", 0.3334, 0.5, 0.0561], ["Ga", 0.5002, 0.8339, 0.0556], ["Ga", 0.5007, 0.3337, 0.0556], ["Ga", 0.6655, 0.6667, 0.0557], ["Ga", 0.8333, 0.0006, 0.0548], ["Ga", 0.6672, 0.1672, 0.0545], ["Ga", 0.8344, 0.5016, 0.0555], ["Ga", 0.0001, 0.8336, 0.0561], ["Ga", 0.999, 0.3324, 0.0557], ["N", 0.0, 0.5, 0.0697], ["N", 0.1667, 0.8333, 0.0697], ["N", 0.0, 0.0, 0.0697], ["N", 0.1667, 0.3333, 0.0697], ["N", 0.3333, 0.6667, 0.0697], ["N", 0.3333, 0.1667, 0.0697], ["N", 0.5, 0.5, 0.0697], ["N", 0.6667, 0.8333, 0.0697], ["N", 0.5, 0.0, 0.0697], ["N", 0.6667, 0.3333, 0.0697], ["N", 0.8333, 0.6667, 0.0697], ["N", 0.8333, 0.1667, 0.0697], ["Ga", 0.0, 0.5, 0.1118], ["Ga", 0.1667, 0.8333, 0.1118], ["Ga", 0.0, 0.0, 0.1118], ["Ga", 0.1667, 0.3333, 0.1118], ["Ga", 0.3333, 0.6667, 0.1118], ["Ga", 0.3333, 0.1667, 0.1118], ["Ga", 0.5, 0.5, 0.1118], ["Ga", 0.6667, 0.8333, 0.1118], ["Ga", 0.5, 0.0, 0.1118], ["Ga", 0.6667, 0.3333, 0.1118], ["Ga", 0.8333, 0.6667, 0.1118], ["Ga", 0.8333, 0.1667, 0.1118], ["N", 0.1667, 0.6667, 0.1255], ["N", 0.3333, 1.0, 0.1255], ["N", 0.1667, 0.1667, 0.1255], ["N", 0.3333, 0.5, 0.1255], ["N", 0.5, 0.8333, 0.1255], ["N", 0.5, 0.3333, 0.1255], ["N", 0.6667, 0.6667, 0.1255], ["N", 0.8333, 1.0, 0.1255], ["N", 0.6667, 0.1667, 0.1255], ["N", 0.8333, 0.5, 0.1255], ["N", 0.0, 0.8333, 0.1255], ["N", 1.0, 0.3333, 0.1255], ["Ga", 0.1667, 0.6667, 0.1676], ["Ga", 0.3333, 1.0, 0.1676], ["Ga", 0.1667, 0.1667, 0.1676], ["Ga", 0.3333, 0.5, 0.1676], ["Ga", 0.5, 0.8333, 0.1676], ["Ga", 0.5, 0.3333, 0.1676], ["Ga", 0.6667, 0.6667, 0.1676], ["Ga", 0.8333, 1.0, 0.1676], ["Ga", 0.6667, 0.1667, 0.1676], ["Ga", 0.8333, 0.5, 0.1676], ["Ga", 0.0, 0.8333, 0.1676], ["Ga", 1.0, 0.3333, 0.1676], ["N", 0.0, 0.5, 0.1814], ["N", 0.1667, 0.8333, 0.1814], ["N", 0.0, 0.0, 0.1814], ["N", 0.1667, 0.3333, 0.1814], ["N", 0.3333, 0.6667, 0.1814], ["N", 0.3333, 0.1667, 0.1814], ["N", 0.5, 0.5, 0.1814], ["N", 0.6667, 0.8333, 0.1814], ["N", 0.5, 0.0, 0.1814], ["N", 0.6667, 0.3333, 0.1814], ["N", 0.8333, 0.6667, 0.1814], ["N", 0.8333, 0.1667, 0.1814], ["Ga", 0.0, 0.5, 0.2235], ["Ga", 0.1667, 0.8333, 0.2235], ["Ga", 0.0, 0.0, 0.2235], ["Ga", 0.1667, 0.3333, 0.2235], ["Ga", 0.3333, 0.6667, 0.2235], ["Ga", 0.3333, 0.1667, 0.2235], ["Ga", 0.5, 0.5, 0.2235], ["Ga", 0.6667, 0.8333, 0.2235], ["Ga", 0.5, 0.0, 0.2235], ["Ga", 0.6667, 0.3333, 0.2235], ["Ga", 0.8333, 0.6667, 0.2235], ["Ga", 0.8333, 0.1667, 0.2235], ["N", 0.1667, 0.6667, 0.2373], ["N", 0.3333, 1.0, 0.2373], ["N", 0.1667, 0.1667, 0.2373], ["N", 0.3333, 0.5, 0.2373], ["N", 0.5, 0.8333, 0.2373], ["N", 0.5, 0.3333, 0.2373], ["N", 0.6667, 0.6667, 0.2373], ["N", 0.8333, 1.0, 0.2373], ["N", 0.6667, 0.1667, 0.2373], ["N", 0.8333, 0.5, 0.2373], ["N", 0.0, 0.8333, 0.2373], ["N", 1.0, 0.3333, 0.2373], ["H", 0.3333, 1.0, 0.2592], ["H", 0.1667, 0.1667, 0.2592], ["H", 0.3333, 0.5, 0.2592], ["H", 0.5, 0.8333, 0.2592], ["H", 0.6667, 0.6667, 0.2592], ["H", 0.6667, 0.1667, 0.2592], ["H", 0.8333, 0.5, 0.2592], ["H", 0.0, 0.8333, 0.2592], ["H", 1.0, 0.3333, 0.2592], ["O", 0.3222, 0.8029, 0.692], ["Zr", 0.649, 0.3068, 0.8077], ["Zr", 0.4497, 0.8026, 0.9362], ["Zr", 0.7965, 0.2378, 0.8591], ["La", 0.1717, 0.5471, 0.6703], ["La", 0.8955, 0.9897, 0.9336], ["O", 0.7061, 0.3865, 0.9604], ["La", 0.1733, 0.9443, 0.7428], ["O", 0.8591, 0.3323, 0.9049], ["O", 0.1655, 0.4819, 0.9028], ["O", 0.071, 0.9425, 0.7879], ["La", 0.2137, 0.2338, 0.6801], ["Zr", 0.6287, 0.637, 0.9367], ["O", 0.7352, 0.1831, 0.8148], ["O", 0.0047, 0.4021, 0.7629], ["O", 0.8382, 0.1503, 0.6453], ["O", 0.6998, 0.5442, 0.9111], ["O", 0.0602, 0.2044, 0.9113], ["O", 0.4774, 0.9962, 0.6456], ["O", 0.0062, 0.4868, 0.9607], ["La", 0.724, 0.8122, 0.7405], ["N", 0.332, 0.8514, 0.9072], ["O", 0.2727, 0.5184, 0.8383], ["O", 0.5412, 0.7482, 0.6998], ["O", 0.0942, 0.7067, 0.8261], ["N", 0.669, 0.1948, 0.6993], ["O", 0.5474, 0.9232, 0.7478], ["O", 0.1209, 0.9759, 0.913], ["O", 0.1247, 0.2027, 0.8183], ["O", 0.6747, 0.8593, 0.6439], ["La", 0.3534, 0.6675, 0.7366], ["N", 0.1403, 0.7831, 0.6439], ["O", 0.3912, 0.0854, 0.709], ["La", 0.2044, 0.6599, 0.871], ["O", 0.3522, 0.1444, 0.9622], ["O", 0.9823, 0.4618, 0.6401], ["La", 0.277, 0.1171, 0.8108], ["O", 0.8714, 0.0996, 0.8564], ["O", 0.814, 0.7077, 0.9607], ["O", 0.9997, 0.6913, 0.8863], ["O", 0.6472, 0.8276, 0.9586], ["O", 0.2331, 0.4425, 0.7086], ["O", 0.6278, 0.0779, 0.8832], ["La", 0.5832, 0.6099, 0.6679], ["Zr", 0.2736, 0.9626, 0.9347], ["Zr", 0.5477, 0.0976, 0.7354], ["O", 0.1634, 0.3437, 0.9618], ["O", 0.9696, 0.1367, 0.695], ["Zr", 0.2681, 0.9418, 0.6685], ["O", 0.8163, 0.507, 0.8032], ["O", 0.1927, 0.3567, 0.6442], ["O", 0.9896, 0.3977, 0.8491], ["O", 0.4214, 0.1363, 0.9064], ["O", 0.3287, 0.6623, 0.9618], ["O", 0.2274, 0.1953, 0.7416], ["La", 0.4719, 0.582, 0.81], ["O", 0.5, 0.584, 0.7544], ["O", 0.6421, 0.8436, 0.8124], ["Zr", 0.0248, 0.3549, 0.932], ["O", 0.6408, 0.2825, 0.76], ["Zr", 0.4927, 0.8422, 0.6669], ["La", 0.9231, 0.6066, 0.9353], ["N", 0.6844, 0.3392, 0.647], ["La", 0.6511, 0.8503, 0.8655], ["La", 0.456, 0.3591, 0.7467], ["Zr", 0.8617, 0.9859, 0.6666], ["La", 0.7589, 0.5717, 0.8621], ["La", 0.4835, 0.9216, 0.801], ["O", 0.1097, 0.9101, 0.6943], ["O", 0.8441, 0.8459, 0.8923], ["La", 0.8965, 0.0164, 0.809], ["O", 0.0769, 0.6991, 0.7655], ["N", 0.3935, 0.6692, 0.6441], ["La", 0.0362, 0.2397, 0.7405], ["O", 0.6851, 0.3426, 0.8517], ["O", 0.5378, 0.7183, 0.9095], ["O", 0.4971, 0.3884, 0.6931], ["O", 0.4225, 0.8497, 0.8507], ["O", 0.481, 0.4846, 0.9594], ["N", 0.337, 0.1474, 0.6494], ["O", 0.3403, 0.6789, 0.7858], ["Zr", 0.0317, 0.8777, 0.8749], ["O", 0.482, 0.9828, 0.9584], ["Zr", 0.965, 0.7328, 0.7979], ["La", 0.9406, 0.6896, 0.6732], ["Zr", 0.5261, 0.2354, 0.6749], ["La", 0.1038, 0.527, 0.8042], ["Zr", 0.8306, 0.3138, 0.6698], ["O", 0.772, 0.6489, 0.6399], ["La", 0.1256, 0.3046, 0.8622], ["O", 0.8427, 0.1723, 0.9559], ["O", 0.3823, 0.0393, 0.7687], ["O", 0.9085, 0.813, 0.8356], ["Zr", 0.4246, 0.0216, 0.871], ["O", 0.5939, 0.6233, 0.8516], ["O", 0.8308, 0.6995, 0.7603], ["La", 0.6457, 0.2076, 0.9308], ["O", 0.4717, 0.1091, 0.829], ["O", 0.0616, 0.046, 0.9638], ["N", 0.9431, 0.4908, 0.6969], ["O", 0.8022, 0.8035, 0.6909], ["La", 0.8719, 0.4918, 0.7448], ["O", 0.8741, 0.0284, 0.7598], ["O", 0.2245, 0.0013, 0.8571], ["La", 0.2764, 0.2621, 0.935], ["O", 0.1395, 0.8069, 0.961], ["O", 0.4814, 0.3506, 0.799], ["O", 0.011, 0.0025, 0.643]]}, "definitions": "The barrier for holes is the channel's valence edge less the insulator's, and that for electrons is the insulator's conduction edge less the channel's. By our own rule, the glass's valence edge passes over one filled level for every 20 anions, which in oxides usually puts it 0.2 to 0.7 eV under the highest, and with nitrogen can put it further. Its conduction edge passes over up to as many empty levels that are spread over fewer than ten atoms.", "run_times": ["r²SCAN and HSE06 on the channel's crystal (4 atoms): 11 s on 16 vCPUs (Intel Xeon).", "melt, quench and vibrations of the glass with PET-MAD, 6 runs (97 atoms): 1,622 to 1,742 s each on 4 vCPUs (AMD EPYC).", "r²SCAN relaxation of the glass in the DFT code, 6 runs (97 atoms): 232 to 1,474 s each on 16 vCPUs (AMD EPYC, Intel Xeon).", "levels of the glass in the DFT code, once with HSE06 and twice with dielectric-dependent PBE0, 6 runs (97 atoms): 273 to 1,194 s each on 16 vCPUs (AMD EPYC, Intel Xeon).", "melt and quench of the insulator on the channel with PET-MAD, 10 runs (276 atoms): 1,231 to 2,625 s each on 16 vCPUs (AMD EPYC).", "r²SCAN relaxation of the stack in the DFT code, 10 runs (366 atoms): 362 to 1,132 s each on 16 vCPUs (AMD EPYC, Intel Xeon)."]}